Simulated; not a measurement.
{"formula": "MnNbPdSe4", "space_group": "Cm", "property": "Bader charges", "method": {"name": "r²SCAN, with Bader's analysis of the density", "program": "our DFT code", "known_error": "In our tests on over 100 crystals, our DFT code's and VASP's mean charges of an element differed by 0.01 e in the median, and by about 0.3 e at most, in perchlorates, where our DFT code's match a calculation with all the electrons."}, "notes": ["Sites are numbered by element in the order of the structure's list, and are given only where an element's atoms differ by 0.05 e or more.", "A Bader charge is not an oxidation state: in a salt it's usually smaller, and in an alloy it also counts how the atoms share the space.", "Our own script averages the atoms' charges, and gives any maximum of the density on a bond between two like atoms of a non-metal or metalloid to those atoms.", "Electrons between the atoms, as in an electride, count as an atom's unless the density has a maximum there.", "The remaining notes are on the crystal's structure and ground state.", "Without a U, r²SCAN can turn an insulating sulfide or selenide with moments into a metal, as r²SCAN did GaV₄S₈ in our tests, though most such metals had no gap in HSE06 either.", "r²SCAN can give a metal moments that are too large, or that the real one lacks, and can choose the wrong order."], "caution": "The crystal's structure or ground state is in some doubt; see the notes after the results.", "structure": {"cell": {"a": 13.757, "b": 3.532, "c": 6.754, "beta": 116.57}, "sites": [["Mn", "2a", 0, 0, 0], ["Pd", "2a", 0.2258, 0, 0.1184], ["Nb", "2a", 0.7455, 0, 0.7857], ["Se", "2a", 0.0959, 0, 0.7038], ["Se", "2a", 0.3648, 0, 0.7018], ["Se", "2a", 0.6354, 0, 0.2719], ["Se", "2a", 0.8709, 0, 0.1914]], "relaxed_in": "r²SCAN", "starting_structure": "a calculated one from the Open Quantum Materials Database"}, "values": {"mean_charges_e": {"Mn": 1.13, "Pd": 0.04, "Nb": 1.62, "Se": -0.7}, "charges_of_unlike_sites_e": {"Se1": -0.71, "Se2": -0.91, "Se3": -0.66, "Se4": -0.51}, "mean_basin_volumes_Å3": {"Mn": 11.9, "Pd": 16.8, "Nb": 13.6, "Se": 26.1}}, "ground_state": {"method": "r²SCAN", "program": "our DFT code", "energy_above_hull_meV_per_atom": 118, "magnetic_order": "antiferromagnetic"}, "notes_on_the_results": {"notes": ["The remaining notes are on the crystal's structure and ground state.", "In its magnetic order, a distortion shifts atoms by up to 0.01 Å, which is averaged out in the structure that is given."]}, "run_times": {"this_property": ["Our DFT code, r²SCAN single point with Bader charges (14 atoms, 336 k-points, spin-polarised): 2.7 min on 16 vCPUs (AMD EPYC)."]}}